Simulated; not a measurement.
{"formula": "CsPbFe2Br8", "space_group": "Cm", "property": "orbital make-up of the electronic states", "method": {"name": "r²SCAN+U+rVV10 (U = 2.5 eV on Fe), with Löwdin's projections of the states", "program": "our DFT code", "known_error": "In our tests on eleven compounds of Cr to Ni, VASP's U, which acts on other orbitals than our DFT code's, gave the d states 1 to 9 points more of the valence edge, in one made the lowest empty state another band's, and moved the d states' centre up by up to 0.4 eV and the anion's p down by up to 0.6 in the five where those were compared, while another choice of orbitals often changes a share by 10 to 60% of itself."}, "notes": ["Our DFT code projects the states on free atoms' orbitals, made orthogonal by Löwdin's method, and our own script averages over energy, so counts and shares are approximate.", "A shell's centre is the mean energy of the middle 80% of its filled states, over all its element's atoms, and its marks are the means around their 10% and 90% points. Its count includes its share of the bonds, so a formally empty shell has one too.", "Energies are from the valence-band top, and states are counted down to −12 eV, or −17 for Cs 5p, Pb 6s, Pb 6p and Br 4p. A shell may have gaps between its marks, so its centre is a mean and needn't be a level. Weight in a distant band can pull a mark far out, and the centre too.", "The U lowers the filled states of the shell that it acts on and raises the empty ones, so these figures depend on its size.", "The shares of the highest filled and the lowest empty state are means over any states that are degenerate with them. Those within 0.3 eV can differ, since a flatter band nearby can outweigh that state.", "The rest of the states lies in shells that aren't named, such as most elements' outer s, or in no orbital, as between the atoms. Most metals' empty p shells aren't projected on, so their neighbours' counts and shares take in part of that weight.", "The empty d shell of Cs isn't projected on, so the other atoms' shares take in part of that weight.", "These states are calculated without spin–orbit coupling, which would split Br 4p, Cs 5p and Pb 6p.", "The remaining notes are on the crystal's structure and ground state.", "In our tests on five chlorides and bromides, the gap in r²SCAN with a U was up to 1.5 eV too narrow.", "r²SCAN+U+rVV10 can choose the wrong magnetic order, or give one to a crystal that really has none.", "With a U, an order of the d orbitals can distort a crystal far more than it really does."], "caution": "The crystal's structure or ground state is in some doubt; see the notes after the results.", "values": {"filled_shells": {"Cs 5p": {"electrons_per_atom": 6.0, "centre_eV": -7.25, "lower_mark_eV": -7.3, "upper_mark_eV": -7.2}, "Pb 6s": {"electrons_per_atom": 2.0, "centre_eV": -6.86, "lower_mark_eV": -8.1, "upper_mark_eV": -1.1}, "Pb 6p": {"electrons_per_atom": 1.4, "centre_eV": null, "lower_mark_eV": null, "upper_mark_eV": -1.6}, "Fe 3d": {"electrons_per_atom": 6.1, "centre_eV": -4.8, "lower_mark_eV": -6.9, "upper_mark_eV": -1.1}, "Br 4p": {"electrons_per_atom": 5.5, "centre_eV": -2.04, "lower_mark_eV": -3.7, "upper_mark_eV": -0.9}}, "shares_within_0.3_eV_of_the_valence_band_top_percent": {"Fe 3d": 70, "Br 4p": 28, "Pb 6p": 1, "Pb 6s": 1, "the rest": 1}, "shares_within_0.3_eV_of_the_conduction_band_bottom_percent": {"Fe 3d": 77, "Br 4p": 20, "Pb 6p": 1, "the rest": 2}, "shares_of_the_highest_filled_state_percent": {"Fe 3d": 66, "Br 4p": 31, "Pb 6s": 1, "Pb 6p": 1, "the rest": 1}, "shares_of_the_lowest_empty_state_percent": {"Fe 3d": 73, "Br 4p": 22, "Pb 6p": 1, "the rest": 3}}, "structure": {"cell": {"a": 10.799, "b": 7.667, "c": 10.599, "beta": 99.45}, "sites": [["Cs", "2a", 0, 0, 0], ["Pb", "2a", 0.0067, 0, 0.5261], ["Fe", "2a", 0.3921, 0, 0.7312], ["Fe", "2a", 0.5804, 0, 0.2816], ["Br", "2a", 0.2726, 0, 0.5128], ["Br", "2a", 0.3276, 0, 0.9364], ["Br", "2a", 0.6744, 0, 0.0982], ["Br", "2a", 0.7107, 0, 0.4822], ["Br", "4b", 0.0488, 0.2562, 0.7295], ["Br", "4b", 0.4496, 0.2486, 0.2791]], "relaxed_in": "r²SCAN+U+rVV10 (U = 2.5 eV on Fe)", "starting_structure": "a calculated one from the Alexandria database"}, "ground_state": {"method": "r²SCAN+U+rVV10", "program": "our DFT code", "energy_above_hull_meV_per_atom": 74, "magnetic_order": "antiferromagnetic"}, "notes_on_the_results": {"notes": ["Part of Pb 6p lies far down, among the s bands, which pull its lower mark down to −14.4 eV, and can pull its centre too, which comes out at −4.17 eV, so neither is given as a value.", "The highest energy at which Cs 5p holds most of the states is −7.20 eV, and the next band begins 0.30 eV above that.", "The remaining notes are on the crystal's structure and ground state.", "The crystal's relaxation began in space group C2/m with 12 atoms in the primitive cell, and didn't keep that symmetry.", "The electrons with a U may settle in several states, and this is the lowest that a search found in this cell."]}, "run_times": {"this_property": ["Our DFT code, r²SCAN+U+rVV10 single point with density of states (24 atoms, 36 k-points, 270-point k-mesh for the density of states, spin-polarised): 5.5 min on 16 vCPUs (AMD EPYC)."]}}